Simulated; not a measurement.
{"formula": "Ba2ZnBiP", "space_group": "P2_1/m", "property": "electric field gradients and quadrupole couplings", "method": {"name": "r²SCAN+rVV10", "program": "dft", "known_error": "In our tests on 74 crystals, 83 quadrupole couplings of various elements lay typically 10% from the measured ones, and within 25% four times in five, though small ones can be far off."}, "notes": ["The gradients are for atoms at rest. Vzz is the tensor's principal value of largest size. A coupling is the size of eQVzz/h, for the isotope's tabulated quadrupole moment Q (Stone, IAEA, INDC(NDS)-0833, 2021, and for Bi arXiv:2503.19488). A site's number counts its element's sites in the structure's order. The gradients are calculated with harder PAW data than usual, which can change the gradients at elements other than Bi by about a tenth.", "Spin–orbit coupling is left out, which can move the gradients at and beside Bi. In our tests it moved some heavy elements' by next to nothing, and Bi's in Bi₂Se₃ by over half.", "The remaining notes are on the crystal's structure and ground state.", "Without spin–orbit coupling, the gap in r²SCAN+rVV10 of a compound of Pb, Bi or Po can be far wider than the real one, as it is in PbTe and Bi₂Te₃.", "With spin–orbit coupling a gap in r²SCAN+rVV10 is usually too narrow, so it needn't be nearer the real one than the gap without."], "caution": "Some of these results are doubtful; see the notes after them.", "values": {"sites": {"Ba1": {"Vzz_1e21_V_per_m2": 11.1, "asymmetry": 0.08, "isotope": "137Ba", "quadrupole_coupling_size_MHz": 63.5, "highest_NQR_line_MHz": 31.8}, "Ba2": {"Vzz_1e21_V_per_m2": 4.43, "asymmetry": 0.11, "isotope": "137Ba", "quadrupole_coupling_size_MHz": 25.3, "highest_NQR_line_MHz": 12.7}, "Zn": {"Vzz_1e21_V_per_m2": 11.5, "asymmetry": 0.69, "isotope": "67Zn", "quadrupole_coupling_size_MHz": 33.8, "highest_NQR_line_MHz": 9.41}, "Bi": {"Vzz_1e21_V_per_m2": 24.7, "asymmetry": 0.97, "isotope": "209Bi", "quadrupole_coupling_size_MHz": 252, "highest_NQR_line_MHz": 38.6}, "P": {"Vzz_1e21_V_per_m2": 3.44, "asymmetry": 0.98}}}, "structure": {"cell": {"a": 7.794, "b": 4.65, "c": 9.96, "beta": 106.88}, "sites": [["Ba", "2e", 0.1984, 0.25, 0.3939], ["Ba", "2e", 0.2322, 0.25, 0.9691], ["Zn", "2e", 0.5236, 0.25, 0.7413], ["Bi", "2e", 0.6783, 0.25, 0.3029], ["P", "2e", 0.8261, 0.25, 0.8261]], "relaxed_in": "r²SCAN+rVV10", "starting_structure": "a calculated one from the Alexandria database"}, "ground_state": {"method": "r²SCAN+rVV10", "program": "dft", "energy_above_hull_meV_per_atom": 5, "magnetic_order": "none"}, "notes_on_the_results": {"notes": ["By Löwdin's projections, Bi's p orbital along the axis of Vzz holds 1.33 electrons, and the two across it 1.40 each on average. These counts move charge from anions to cations, so they compare only between sites with like neighbours, and to about 0.03 electron. In our tests an imbalance of under 0.2 electron followed the gradient poorly.", "Where the asymmetry is near 1, Vzz's sign and axis say little."]}, "run_times": {"this_property": ["r²SCAN+rVV10 single point with electric field gradients (10 atoms, 120 k-points, 800 eV cutoff): 31 s on 16 vCPUs (AMD EPYC).", "r²SCAN+rVV10 single point (10 atoms, 120 k-points): 12 s on 16 vCPUs (AMD EPYC).", "Together these used 11 vCPU-minutes."]}}